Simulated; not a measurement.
{"formula": "GdNpRu2", "space_group": "P4/mmm", "property": "Mössbauer parameters", "of": {"nucleus": "99Ru"}, "method": {"name": "r²SCAN", "program": "dft", "known_error": "In our tests its isomer shifts missed 11 measured ones by 0.06 mm/s on average, of a range of 1.9."}, "notes": ["The parameters are for atoms at rest. Velocities are for the γ ray of 89.4 keV. The coupling is eQVzz, for the excited level's tabulated quadrupole moment Q of +231 mb (Stone, IAEA, INDC(NDS)-0833, 2021).", "The hyperfine field rests on the calculated magnetic order, leaves out its orbital and dipolar parts, which can be as large, and isn't given as a value. In our tests on two oxides, with parallel spins, it was 0.9 and 2.9 times the measured one.", "The isomer shift is against Ru metal, from the density at the nucleus by a straight line that is fitted to the measured shifts of 11 sites. Four of those are complex ions, which we calculated in salts of our own choice. We haven't compared this nucleus's calculated couplings with measured ones.", "Spin–orbit coupling is left out, which can move the gradients at and beside Gd and Np. In our tests it moved some heavy elements' by next to nothing, and Bi's in Bi₂Se₃ by over half.", "The gradients are those of the magnetic state, whose order, uneven filling of the orbitals or slight distortion can give a site a gradient or an asymmetry that the structure's symmetry forbids.", "The remaining notes are on the crystal's structure and ground state.", "A partly filled 5f shell has several states in r²SCAN, and a calculation can end in one that is up to 0.1 eV per atom above the lowest, with another gap and another ranking of the magnetic orders. In our tests, r²SCAN's volumes for metals with moments on uranium, plutonium or americium ran from 6% too small to 15% too large.", "The ground state's moments on neptunium are the spins alone, without the orbital moments that spin–orbit coupling brings. The real moments on neptunium, and their order, may be quite different, and in many such metals they vanish.", "DFT can miss strong correlation in the 5f bands of neptunium, so the real states at the Fermi level may be quite different.", "r²SCAN can give a metal moments that are too large, or that the real one lacks, and can choose the wrong order."], "caution": "The crystal's structure or ground state is in some doubt; see the notes after the results.", "structure": {"cell": {"a": 3.367, "c": 6.959}, "sites": [["Gd", "1a", 0, 0, 0], ["Np", "1b", 0, 0, 0.5], ["Ru", "2h", 0.5, 0.5, 0.2777]], "relaxed_in": "r²SCAN", "starting_structure": "a calculated one from the Open Quantum Materials Database"}, "values": {"sites": {"Ru": {"isomer_shift_mm_per_s": -0.09, "quadrupole_coupling_mm_per_s": 0.04, "Vzz_1e21_V_per_m2": 0.54, "asymmetry": 0, "Vzz_axis": "along c (towards a neighbouring Ru)", "contact_hyperfine_field_T": null}}}, "ground_state": {"method": "r²SCAN", "program": "dft", "energy_above_hull_meV_per_atom": 73, "magnetic_order": "ferrimagnetic"}, "notes_on_the_results": {"notes": ["At Ru the calculation gives a contact hyperfine field of +4.3 T, counted as positive along the crystal's net spin moment.", "By Löwdin's projections, Ru's d orbitals hold 7.34 electrons, and dxy + dx²−y² − (dxz + dyz)/2 − dz² is −0.02, with z along the axis of Vzz. These counts move charge from anions to cations, so they compare only between sites with like neighbours, and to about 0.03 electron. A positive imbalance makes Vzz more positive, but uneven p orbitals, which aren't counted, often outweigh it.", "The remaining notes are on the crystal's structure and ground state.", "Learned potentials relaxed some other structures of this formula and put them higher, and DFT didn't calculate them, so one may still be lower."]}, "run_times": {"this_property": ["r²SCAN single point with electric field gradients, 2 runs (4 atoms, spin-polarised): 2.1 min (5,054 k-points) and 4.6 min (12,672 k-points) on 16 vCPUs (Intel Xeon).", "r²SCAN single point (4 atoms, 2,700 k-points, spin-polarised): 2.7 min on 4 vCPUs (Intel Xeon).", "Together these used 2.0 vCPU-hours."]}}